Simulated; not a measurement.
{"formula": "Ti3CoPt", "space_group": "P2_1/m", "property": "electric field gradients and quadrupole couplings", "method": {"name": "r²SCAN", "program": "dft", "known_error": "These runs use the DFT code's usual PAW data, as the ground state did."}, "notes": ["The gradients are for atoms at rest. Vzz is the tensor's principal value of largest size. A coupling is the size of eQVzz/h, for the isotope's tabulated quadrupole moment Q (Stone, IAEA, INDC(NDS)-0833, 2021). A site's number counts its element's sites in the structure's order.", "Spin–orbit coupling is left out, which can move the gradients at and beside Pt. In our tests it moved some heavy elements' by next to nothing, and Bi's in Bi₂Se₃ by over half.", "We haven't compared a gradient at Pt with measurement, so the known error doesn't cover it.", "The gradients are those of the magnetic state, whose order, uneven filling of the orbitals or slight distortion can give a site a gradient or an asymmetry that the structure's symmetry forbids. Where it makes a site's atoms differ, the largest is given. An NQR line leaves out the hyperfine field of that order, which would split it.", "The remaining notes are on the crystal's structure and ground state.", "r²SCAN puts the magnetic metals Cr, Fe and Co too low in energy beside many of their compounds, so one that has been made can seem unstable, most of all where that element is among its competing phases.", "r²SCAN can give a metal moments that are too large, or that the real one lacks, and can choose the wrong order."], "caution": "Some of these results are doubtful; see the notes after them.", "values": {"sites": {"Ti1": {"Vzz_1e21_V_per_m2": -2.04, "asymmetry": 0.97, "isotope": "49Ti", "quadrupole_coupling_size_MHz": 12.2, "highest_NQR_line_MHz": 2.34}, "Ti2": {"Vzz_1e21_V_per_m2": -1.96, "asymmetry": 0.05, "isotope": "49Ti", "quadrupole_coupling_size_MHz": 11.7, "highest_NQR_line_MHz": 2.5}, "Ti3": {"Vzz_1e21_V_per_m2": -2.14, "asymmetry": 0.92, "isotope": "49Ti", "quadrupole_coupling_size_MHz": 12.8, "highest_NQR_line_MHz": 2.49}, "Co": {"Vzz_1e21_V_per_m2": 3.37, "asymmetry": 0.68, "isotope": "59Co", "quadrupole_coupling_size_MHz": 34.2, "highest_NQR_line_MHz": 6.98}, "Pt": {"Vzz_1e21_V_per_m2": -8.96, "asymmetry": 0.99}}}, "structure": {"cell": {"a": 5.176, "b": 4.339, "c": 7.146, "beta": 110.51}, "sites": [["Ti", "2e", 0.0233, 0.25, 0.2348], ["Ti", "2e", 0.325, 0.25, 0.9623], ["Ti", "2e", 0.6198, 0.25, 0.4115], ["Co", "2e", 0.1296, 0.25, 0.6007], ["Pt", "2e", 0.7083, 0.25, 0.7967]], "relaxed_in": "r²SCAN", "starting_structure": "a calculated one from the Alexandria database"}, "ground_state": {"method": "r²SCAN", "program": "dft", "energy_above_hull_meV_per_atom": 122, "magnetic_order": "antiferromagnetic", "kind_of_order_is_decided_in_this_method": false}, "notes_on_the_results": {"notes": ["By Löwdin's projections in the DFT code, Pt's d orbitals hold 8.87 electrons, and dxy + dx²−y² − (dxz + dyz)/2 − dz² is +0.02, with z along the axis of Vzz. These counts move charge from anions to cations, so they compare only between sites with like neighbours, and to about 0.03 electron. A positive imbalance makes Vzz more positive, but uneven p orbitals, which aren't counted, often outweigh it.", "The gradient at Pt is what is left of large parts that cancel.", "At Ti1, Ti2, Ti3 and Co, a coarser mesh of k-points may change the gradient by up to a quarter, or by 0.04 × 10²¹ V/m² where it is small.", "Where the asymmetry is near 1, Vzz's sign and axis say little.", "The remaining notes are on the crystal's structure and ground state.", "The magnetic order is undecided, since the lowest states are too close to rank with confidence."]}, "run_times": {"this_property": ["r²SCAN single point with electric field gradients (20 atoms, 660 k-points, spin-polarised): 4.3 min on 16 vCPUs (Intel Xeon).", "r²SCAN single point with electric field gradients on a coarser k-mesh as a check (20 atoms, 288 k-points, spin-polarised): 62 s on 16 vCPUs (Intel Xeon).", "r²SCAN single point (20 atoms, 288 k-points, spin-polarised): 1.8 min on 16 vCPUs (AMD EPYC).", "Together these used 1.9 vCPU-hours."]}}